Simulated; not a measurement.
{"formula": "RbMoO(PO4)Cl", "space_group": "P4/nmm", "property": "orbital make-up of the electronic states", "method": {"name": "r²SCAN+U (U = 2.7 eV on Mo), with Löwdin's projections of the states", "program": "our DFT code", "known_error": "In our tests on eleven compounds of Cr to Ni, VASP's U, which acts on other orbitals than our DFT code's, gave the d states 1 to 9 points more of the valence edge, in one made the lowest empty state another band's, and moved the d states' centre up by up to 0.4 eV and the anion's p down by up to 0.6 in the five where those were compared, while another choice of orbitals often changes a share by 10 to 60% of itself."}, "notes": ["Our DFT code projects the states on free atoms' orbitals, made orthogonal by Löwdin's method, and our own script averages over energy, so counts and shares are approximate.", "A shell's centre is the mean energy of the middle 80% of its filled states, over all its element's atoms, and its marks are the means around their 10% and 90% points. Its count includes its share of the bonds, so a formally empty shell has one too.", "What a shell has below the lowest energy that is counted, as in the 2s bands of N, O and F, is left out, so its count can be short.", "Energies are from the valence-band top, and states are counted down to −12 eV, or −17 for Rb 4p. A shell may have gaps between its marks, so its centre is a mean and needn't be a level. Weight in a distant band can pull a mark far out, and the centre too.", "The U lowers the filled states of the shell that it acts on and raises the empty ones, so these figures depend on its size.", "The shares of the highest filled and the lowest empty state are means over any states that are degenerate with them. Those within 0.3 eV can differ, since a flatter band nearby can outweigh that state.", "The rest of the states lies in shells that aren't named, such as most elements' outer s, or in no orbital, as between the atoms. Most metals' empty p shells aren't projected on, so their neighbours' counts and shares take in part of that weight.", "These states are calculated without spin–orbit coupling, which would split Rb 4p.", "The remaining notes are on the crystal's structure and ground state.", "The gap in r²SCAN+U may be too narrow, but a U on Mo or W can also open a gap in a crystal that is really a metal.", "r²SCAN+U can choose the wrong magnetic order, or give one to a crystal that really has none.", "A U can give moments to a compound with one d electron that really has none, as it does the metal SrVO₃, and VO₂, whose ions really pair."], "caution": "The crystal's structure or ground state is in some doubt; see the notes after the results.", "values": {"filled_shells": {"Rb 4p": {"electrons_per_atom": 6.0, "centre_eV": -9.13, "lower_mark_eV": -9.3, "upper_mark_eV": -9.0}, "Mo 4d": {"electrons_per_atom": 3.5, "centre_eV": -4.59, "lower_mark_eV": -7.3, "upper_mark_eV": -0.8}, "P 3p": {"electrons_per_atom": 1.0, "centre_eV": -6.23, "lower_mark_eV": -7.5, "upper_mark_eV": -3.3}, "O 2p": {"electrons_per_atom": 4.9, "centre_eV": -3.98, "lower_mark_eV": -7.3, "upper_mark_eV": -1.7}, "Cl 3p": {"electrons_per_atom": 5.7, "centre_eV": -1.66, "lower_mark_eV": -2.8, "upper_mark_eV": -1.3}}, "shares_within_0.3_eV_of_the_valence_band_top_percent": {"O 2p": 49, "Mo 4d": 46, "P 3p": 2, "Cl 3p": 1, "the rest": 3}, "shares_within_0.3_eV_of_the_conduction_band_bottom_percent": {"Mo 4d": 61, "O 2p": 31, "Cl 3p": 2, "P 3p": 1, "the rest": 6}, "shares_of_the_highest_filled_state_percent": {"O 2p": 53, "Mo 4d": 43, "P 3p": 1, "the rest": 2}, "shares_of_the_lowest_empty_state_percent": {"Mo 4d": 61, "O 2p": 28, "Cl 3p": 2, "P 3p": 1, "the rest": 7}}, "structure": {"origin_choice": 2, "cell": {"a": 6.486, "c": 7.547}, "sites": [["Rb", "2a", 0.75, 0.25, 0], ["Mo", "2c", 0.25, 0.25, 0.4121], ["P", "2b", 0.75, 0.25, 0.5], ["O", "2c", 0.25, 0.25, 0.6321], ["O", "8i", 0.25, 0.5618, 0.3764], ["Cl", "2c", 0.25, 0.25, 0.0649]], "relaxed_in": "r²SCAN+U (U = 2.7 eV on Mo)", "starting_structure": "a calculated one from the Materials Project"}, "ground_state": {"method": "r²SCAN+U", "program": "our DFT code", "energy_above_hull_meV_per_atom": 0, "magnetic_order": "antiferromagnetic"}, "notes_on_the_results": {"notes": ["The highest energy at which Rb 4p holds most of the states is −9.01 eV, with no empty range between that and the next filled states.", "The remaining notes are on the crystal's structure and ground state.", "The electrons with a U may settle in several states, and this is the lowest that a search found in this cell."]}, "run_times": {"this_property": ["Our DFT code, r²SCAN+U single point with density of states (36 atoms, 4×4×4 k-mesh, 8×8×8 k-mesh for the density of states, spin-polarised): 2.1 min on 16 vCPUs (AMD EPYC)."]}}